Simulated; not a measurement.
{"formula": "Ba2Au4Sn3Ge", "space_group": "P-4m2", "property": "relaxed structure and formation energy", "method": {"name": "r²SCAN", "program": "dft", "known_error": "On alloys and other crystals with few anions or none in our tests, it missed measured formation enthalpies by 0.05 eV per atom and volumes by 1.5% on average. Its competing phases and elements may have used any of our builds. Put on one zero, their energies agreed within 0.13 meV per atom in nine of ten, but about one magnetic run in fifty ended in another state."}, "notes": ["A learned potential took the relaxation's first steps, and DFT finished it. No distortion of lower symmetry was looked for, except any that an order of spins or orbitals brings, so the crystal may be unstable against one.", "The values with spin–orbit coupling rest on a further run, with no atom moved. All the others leave it out.", "The hull is built from a list of measured and predicted phases of these elements, in the same method. Most of those were relaxed by a learned potential and then loosely by DFT, which in a few left the potential's cell as it was.", "In our tests the cohesive energies of 22 transition metals missed by 0.4 eV per atom on average, and a compound carries its elements' errors in proportion.", "The states at the Fermi level are averaged over about 0.1 eV.", "A label such as Au1 counts that element's sites, in the structure's order.", "The formation energy is relative to bcc Ba, fcc Au, grey Sn and diamond Ge.", "Our list of phases has no other structure of this formula, so none was compared.", "r²SCAN puts grey tin, the reference for Sn, about 0.1 eV per atom too far below white tin, the metal (against the real difference in Mehl et al., arXiv:2010.07168). So a metal's formation energy can be about 0.1 eV too high for each Sn atom, as our fit to measured intermetallics also finds, with a wide scatter. That changes its energy above the hull only where elemental Sn is a competing phase."], "structure": {"cell": {"a": 4.815, "c": 11.021}, "sites": [["Ba", "2g", 0, 0.5, 0.2497], ["Au", "1a", 0, 0, 0], ["Au", "1b", 0.5, 0.5, 0], ["Au", "2g", 0, 0.5, 0.6216], ["Sn", "1c", 0.5, 0.5, 0.5], ["Sn", "2g", 0, 0.5, 0.8725], ["Ge", "1d", 0, 0, 0.5]], "relaxed_in": "r²SCAN", "before_relaxation": {"source": "a calculated one from the Alexandria database", "space_group": "P-4m2", "cell": {"a": 4.886, "c": 11.048}, "sites": [["Ba", "2g", 0, 0.5, 0.2477], ["Au", "1a", 0, 0, 0], ["Au", "1b", 0.5, 0.5, 0], ["Au", "2g", 0, 0.5, 0.621], ["Sn", "1c", 0.5, 0.5, 0.5], ["Sn", "2g", 0, 0.5, 0.8729], ["Ge", "1d", 0, 0, 0.5]]}}, "values": {"formation_energy_eV_per_atom": -0.601, "energy_above_hull_meV_per_atom": 14, "cohesive_energy_eV_per_atom": 3.74, "band_gap_eV": 0.0, "states_at_fermi_level_per_eV_per_atom": 0.42, "unenhanced_sommerfeld_coefficient_mJ_per_K2_per_mol_of_atoms": 0.98, "density_g_per_cm3": 9.69, "volume_Å3_per_atom": 25.55, "magnetic_order": "none", "formation_energy_with_spin_orbit_eV_per_atom": -0.61, "band_gap_with_spin_orbit_eV": 0.0, "states_at_fermi_level_with_spin_orbit_per_eV_per_atom": 0.42, "dimensions_of_bonding": 3, "is_polar": false, "nearest_neighbours_Å": {"Au–Ge": 2.76, "Au–Sn": 2.76, "Ba–Au": 3.66}, "neighbours": {"Ba": "8 Au (4 at 3.66 and 4 at 3.69 Å), 6 Sn at 3.66 Å and 2 Ge at 3.66 Å [1 more Sn at 4.16 Å]", "Au1 and Au2": "4 Sn at 2.79 Å, 4 Au at 3.40 Å and 4 Ba at 3.66 Å", "Au3": "3 Sn (2 at 2.76 and 1 at 2.77 Å), 2 Ge at 2.76 Å and 4 Ba at 3.69 Å", "Sn1": "4 Au at 2.76 Å, 4 Ge at 3.40 Å and 4 Ba at 3.66 Å", "Sn2": "5 Au (1 at 2.77 and 4 at 2.79 Å) and 4 Ba at 3.66 Å [1 more Ba at 4.16 Å]", "Ge": "4 Au at 2.76 Å, 4 Sn at 3.40 Å and 4 Ba at 3.66 Å"}, "lowest_mixture_of_other_formulas": [{"formula": "BaAu2Sn2", "space_group": "P4/nmm", "share_of_atoms": 0.75, "formation_energy_eV_per_atom": -0.641}, {"formula": "BaAu3Ge", "space_group": "P4/nmm", "share_of_atoms": 0.144, "formation_energy_eV_per_atom": -0.582, "structure_is_by_analogy": true}, {"formula": "Ba4Au3Ge20", "space_group": "Pm-3n", "share_of_atoms": 0.076, "formation_energy_eV_per_atom": -0.365, "structure_is_from": "the Materials Project"}, {"formula": "Ba2AuGe3", "space_group": "Fmmm", "share_of_atoms": 0.03, "formation_energy_eV_per_atom": -0.731, "structure_is_from": "OQMD"}], "energy_above_that_mixture_meV_per_atom": 14}, "notes_on_the_results": {"notes": ["No lower state came from starting with parallel spins."]}, "run_times": {"relaxation_and_ground_state": ["The learned potential PET-MAD, first guess at the structure, which DFT may not use (10 atoms): 11 s on 4 vCPUs (AMD EPYC).", "r²SCAN single point, 5 runs (10 atoms): from 13 s (32 k-points, spin-polarised) to 31 s (384 k-points) on 4 vCPUs, summing to 1.8 min.", "r²SCAN relaxation (10 atoms, 144 k-points, 4 steps): 30 s on 4 vCPUs (AMD EPYC).", "r²SCAN single point with band energies (10 atoms, 192 k-points, bands at 101 k-points): 15 s on 16 vCPUs (AMD EPYC).", "r²SCAN single point with density of states (10 atoms, 72 k-points, 576-point k-mesh for the density of states): 32 s on 4 vCPUs (AMD EPYC).", "r²SCAN+SOC single point with density of states (10 atoms, 72 k-points, 576-point k-mesh for the density of states): 35 s on 16 vCPUs (Intel Xeon).", "Together these used 25 vCPU-minutes."]}}